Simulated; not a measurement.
{"formula": "LiSr4B3N6", "space_group": "Im-3m", "property": "dielectric response", "method": {"name": "r²SCAN perturbation theory, at 0 K", "program": "dft", "known_error": "In our tests against measurements, in r²SCAN, electronic permittivities of main-group and closed-shell compounds were typically 4% too high (65 crystals)."}, "notes": ["The indices and the reflectance, at normal incidence, hold well below the gap and above the vibrations, and the polarisability is by Clausius and Mossotti's relation.", "Tensors have x along a and y in the plane of a and b, and a Born tensor is that of the atom at its site's listed position, with a row for each direction of the field.", "The listed frequencies are harmonic, at Γ and transverse, with each degenerate set given once, and a negative one is imaginary. Stability away from Γ wasn't calculated.", "The remaining notes are on the crystal's structure and ground state.", "The gap in r²SCAN is typically 20 to 30% too narrow, by our tests."], "structure": {"cell": {"a": 7.445}, "sites": [["Li", "2a", 0, 0, 0], ["Sr", "8c", 0.25, 0.25, 0.25], ["B", "6b", 0, 0.5, 0.5], ["N", "12e", 0.3198, 0, 0]], "relaxed_in": "r²SCAN", "starting_structure": "a measured one from the Crystallography Open Database"}, "values": {"static_permittivity": null, "electronic_permittivity": 3.89, "ionic_permittivity": null, "refractive_index": 1.97, "principal_refractive_indices": [1.972, 1.972, 1.972], "birefringence": 0.0, "reflectance_below_the_gap": 0.107, "electronic_polarisability_Å3_per_formula_unit": 24.2, "static_permittivity_tensor": null, "electronic_permittivity_tensor": [[3.89, 0, 0], [0, 3.89, 0], [0, 0, 3.89]], "born_charges_e": [{"site": "Li", "mean": 1.36}, {"site": "Sr", "mean": 2.45, "tensor": [[2.45, -0.08, -0.08], [-0.08, 2.45, -0.08], [-0.08, -0.08, 2.45]]}, {"site": "B", "mean": 0.7, "tensor": [[2.93, 0, 0], [0, -0.41, 0], [0, 0, -0.41]]}, {"site": "N", "mean": -2.21, "tensor": [[-2.94, 0, 0], [0, -1.85, 0], [0, 0, -1.85]]}], "infrared_active_frequencies_cm-1": [-5, 181, 227, 317, 604, 1699], "permittivity_that_each_adds": null, "other_optical_frequencies_cm-1": [89, 106, 139, 253, 254, 357, 612, 1046, 1058], "highest_polar_longitudinal_frequency_cm-1": 1732}, "ground_state": {"method": "r²SCAN", "program": "dft", "energy_above_hull_meV_per_atom": 0, "magnetic_order": "none"}, "notes_on_the_results": {"notes": ["The static permittivity is too unsure to count as a result. A polar vibration, at 5i cm⁻¹, is too near zero to tell whether the crystal would distort, since for such a vibration a real frequency under 37 cm⁻¹ can't be told from an imaginary one. From the electrons and the real vibrations alone, the static permittivity would be 10.9. That leaves out a polar vibration that came out imaginary or at zero, so a real crystal's value may be far higher for a field along that vibration's dipole.", "The lowest optical vibration's kinetic energy is 34% Sr, 33% Li and 24% N, and the highest one's 72% B and 28% N.", "The structure's symmetry forbids piezoelectricity."]}, "run_times": {"this_property": ["r²SCAN DFPT Γ-point phonons, permittivity and Born charges with their ground state (14 atoms, 4×4×4 k-mesh, further k-points of its own for the field's response): 33 s on 16 vCPUs (AMD EPYC)."]}}